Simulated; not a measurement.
{"material": "Hf0.75Zr0.25O2 with Ge on 6.25% of the cation sites, stress-free", "series": ["Fluorite oxides with 2 Ge on cation sites, in a cell of 32 formula units, stress-free: the host changes", "Hf0.75Zr0.25O2 with 2 X on cation sites, in a cell of 32 formula units, stress-free: the element X changes", "Hf0.75Zr0.25O2 with n Ge on cation sites, in a cell of 32 formula units, stress-free: the number n changes"], "method": "Plane-wave PAW DFT in our DFT code, with static nuclei, in a neutral periodic cell of 32 formula units, Hf23Zr7Ge2O64. Structures were searched with the learned potential PET-MAD, which also proposed the steps, and relaxed on r²SCAN+rVV10's forces at the k-point (¼, ¼, ¼). Values in r²SCAN, PBEsol and LDA are each relaxed again in that functional, on its own lattice, and HSE06's are single points on the r²SCAN+rVV10 structures. Energies, gaps and charges are taken on four k-points that include Γ, after a search for lower electronic states, which also tries spin in the main method, and in the others if the gap is narrow. A gap is between the last filled and the first empty level there, a defect's included. The smooth cutoff is centred at 570 eV, or 510 eV in HSE06. The cell's edges are free and its angles held, but for the monoclinic phase's own. The polar phase's long axis is a, its polar and spacer layers alternate along b, and its polar axis is c. Space groups are those of the pure oxides. Each phase was tested for a plateau by relaxing its atoms further, towards 0.001 eV/Å, and then its cell if they moved, and any fall of over 0.5 meV per formula unit was kept. The cations are in one fixed quasi-random arrangement. Coordinations are Hoppe's effective ones, with their weighted bond lengths. The search for the tetragonal phase leans against forms in which Hf and Zr lose their eighth bond, and of two searches for a sevenfold phase, one that keeps it whole is preferred to one that half collapses. Two cells' levels are lined up by the mean electrostatic potential at their O atoms. There is no vibrational, surface or interface energy.", "known_errors": ["The checks against measurements give mean differences, for r²SCAN+rVV10 unless another method is named. Our marks were set beforehand. A value's is in brackets, and changes between compositions or stresses have to be within 50% of their size, with 80% going the right way.", "The polar phase's lattice constants, against measured ones of HfO2 with Ce, Y or Zr and of ZrO2: 0.6% off on 16 values (mark 1%). This met our marks.", "The HSE06 gap, against a film of Hf0.5Zr0.5O2: 6% too high on 1 value (mark 10%). This met our marks.", "The tetragonal phase's energy over the monoclinic's at 0 K, against the heats of that change in hot HfO2 and ZrO2: 28% too high on 2 values (mark 30%); the change is 98% off. This missed our marks.", "Whether the dopants with which one lab found a high remanent polarisation (Y, La, Sr, Ba, Nd, Sm and Er) favour polar over monoclinic HfO2, at 6.25%, more than those with a low one (Al, Ga, In, Mg, Co and Ni): 42 of 42 pairs go the right way. This met our marks. The order within either group wasn't tested.", "Which way HfO2's phases move with more Y, Sr, Ba, Mg or Ce, against experiment: 5 of 6 go the right way. This met our marks. The wrong one is Mg's.", "Other dopants weren't checked, nor the effects of vacancies or strain.", "VASP's r²SCAN+rVV10 differs by 6% on 23 energies (of 36 meV per formula unit on average).", "In undoped crystals, on 33 energies (of 47 meV per formula unit on average), the differences from the RPA are 6% for r²SCAN+rVV10, 33% for r²SCAN, 13% for PBEsol, 35% for LDA and 50% for HSE06.", "A doped cell's stress-free phases are searched twice, the second time harder. So a lower form may remain.", "Another quasi-random arrangement of the dopants changed 84 energies between phases by 24% on average, and 28 meV per formula unit at most."], "doubts": ["Some of these results are doubtful; see the notes after them."], "energy_over_the_polar_phase_meV_per_formula_unit": {"monoclinic (P2₁/c)": {"r²SCAN+rVV10": -36.7, "r²SCAN": -51.4, "PBEsol": -53.2, "LDA": -43.6, "HSE06": -62.0, "methods_agree_on_the_sign": "yes"}, "antipolar orthorhombic (Pbca)": {"r²SCAN+rVV10": 4.9, "r²SCAN": 13.6, "PBEsol": 5.2, "LDA": -0.8, "HSE06": 18.4, "methods_agree_on_the_sign": "too close to tell"}, "tetragonal (P4₂/nmc)": {"r²SCAN+rVV10": 9.8, "r²SCAN": 11.8, "PBEsol": 12.0, "LDA": 4.6, "HSE06": 8.0, "methods_agree_on_the_sign": "yes"}, "non-polar orthorhombic (Pbcn)": {"r²SCAN+rVV10": 34.7, "r²SCAN": 1.0, "PBEsol": 36.5, "HSE06": -18.5, "methods_agree_on_the_sign": "no among these, but there is no value in LDA"}}, "lowest_of_these": {"r²SCAN+rVV10": "monoclinic", "r²SCAN": "monoclinic", "PBEsol": "monoclinic", "LDA": "monoclinic", "HSE06": "monoclinic"}, "r²SCAN+rVV10_over_the_polar_phase_in_two_other_quasi_random_arrangements_searched_once_meV_per_formula_unit": [{"monoclinic": -39.9, "antipolar": 11.7, "tetragonal": 34.0, "Pbcn": 38.6}, {"monoclinic": -35.9, "antipolar": 5.9, "tetragonal": 2.1, "Pbcn": 34.9}], "changes": {"from": "Hf0.75Zr0.25O2, stress-free", "the monoclinic (P2₁/c) phase's energy over the polar phase's, in meV per formula unit": {"r²SCAN+rVV10": 4.8, "r²SCAN": 7.3, "PBEsol": 5.4, "LDA": 3.2, "HSE06": 5.5, "methods_agree_on_the_sign": "yes"}, "the antipolar orthorhombic (Pbca) phase's energy over the polar phase's, in meV per formula unit": {"r²SCAN+rVV10": 23.2, "r²SCAN": 28.1, "PBEsol": 20.6, "LDA": 16.5, "HSE06": 30.4, "methods_agree_on_the_sign": "yes"}, "the tetragonal (P4₂/nmc) phase's energy over the polar phase's, in meV per formula unit": {"r²SCAN+rVV10": -57.7, "r²SCAN": -57.6, "PBEsol": -50.8, "LDA": -49.1, "HSE06": -57.6, "methods_agree_on_the_sign": "yes"}, "the non-polar orthorhombic (Pbcn) phase's energy over the polar phase's, in meV per formula unit": {"r²SCAN+rVV10": -42.6, "r²SCAN": -32.6, "PBEsol": -37.7, "HSE06": -25.9, "methods_agree_on_the_sign": "yes among these, but there is no value in LDA"}, "the polar phase's gap, in eV": {"r²SCAN+rVV10": -0.23, "r²SCAN": -0.18, "PBEsol": -0.36, "LDA": -0.38, "HSE06": -0.21, "methods_agree_on_the_sign": "yes"}, "the polar phase's last filled and first empty levels, in eV": {"HSE06": [0.01, -0.21]}}, "phases": {"polar orthorhombic (Pca2₁)": {"search": "PET-MAD relaxed 51 starts, of which 51 kept this phase, and r²SCAN+rVV10 refined 2.", "r²SCAN+rVV10": {"a_b_c_A": [5.27, 5.007, 5.041], "volume_per_cation_site_A3": 33.25, "by_element": {"Ge": {"coordination": 5.5, "bond_A": 1.918, "bader_charge_e": 2.52}, "Hf": {"coordination": 6.5, "bond_A": 2.12, "bader_charge_e": 2.73}, "Zr": {"coordination": 6.7, "bond_A": 2.139, "bader_charge_e": 2.69}, "O": {"coordination": 3.2, "bond_A": 2.107, "bader_charge_e": -1.35}}, "mean_anion_shifts_from_fluorite_A": {"tetragonal_along_a": 0.384, "polar_along_c": 0.24, "antipolar_along_c": 0.272}, "rms_shift_from_the_pure_phase_A": 0.14}, "r²SCAN": {"a_b_c_A": [5.295, 5.018, 5.055]}, "PBEsol": {"a_b_c_A": [5.261, 5.006, 5.038]}, "LDA": {"a_b_c_A": [5.207, 4.967, 4.995]}, "gap_eV": {"r²SCAN+rVV10": 4.45, "r²SCAN": 4.49, "PBEsol": 3.76, "LDA": 3.76, "HSE06": 5.61}}, "monoclinic (P2₁/c)": {"search": "PET-MAD relaxed 51 starts, of which 51 kept this phase, and r²SCAN+rVV10 refined 2.", "r²SCAN+rVV10": {"a_b_c_A": [5.317, 5.095, 5.126], "angles_deg": [90.0, 90.0, 98.8], "volume_per_cation_site_A3": 34.31, "by_element": {"Ge": {"coordination": 5.6, "bond_A": 1.924, "bader_charge_e": 2.52}, "Hf": {"coordination": 6.5, "bond_A": 2.119, "bader_charge_e": 2.72}, "Zr": {"coordination": 6.6, "bond_A": 2.128, "bader_charge_e": 2.69}, "O": {"coordination": 3.3, "bond_A": 2.107, "bader_charge_e": -1.35}}}, "r²SCAN": {"a_b_c_A": [5.336, 5.109, 5.134], "angles_deg": [90.0, 90.0, 98.9]}, "PBEsol": {"a_b_c_A": [5.302, 5.09, 5.138], "angles_deg": [90.0, 90.0, 99.1]}, "LDA": {"a_b_c_A": [5.248, 5.045, 5.103], "angles_deg": [90.0, 90.0, 99.1]}, "gap_eV": {"r²SCAN+rVV10": 4.17, "r²SCAN": 4.19, "PBEsol": 3.48, "LDA": 3.48, "HSE06": 5.28}, "last_filled_and_first_empty_levels'_shifts_from_the_polar_phase_eV": {"HSE06": [0.07, -0.26]}}, "antipolar orthorhombic (Pbca)": {"search": "PET-MAD relaxed 51 starts, of which 51 kept this phase, and r²SCAN+rVV10 refined 3.", "r²SCAN+rVV10": {"a_b_c_A": [5.197, 4.995, 5.042], "volume_per_cation_site_A3": 32.72, "by_element": {"Ge": {"coordination": 5.7, "bond_A": 1.946, "bader_charge_e": 2.49}, "Hf": {"coordination": 6.8, "bond_A": 2.131, "bader_charge_e": 2.73}, "Zr": {"coordination": 6.8, "bond_A": 2.145, "bader_charge_e": 2.69}, "O": {"coordination": 3.4, "bond_A": 2.117, "bader_charge_e": -1.35}}}, "r²SCAN": {"a_b_c_A": [5.207, 5.009, 5.056]}, "PBEsol": {"a_b_c_A": [5.196, 4.993, 5.039]}, "LDA": {"a_b_c_A": [5.155, 4.952, 4.995]}, "gap_eV": {"r²SCAN+rVV10": 4.05, "r²SCAN": 4.04, "PBEsol": 3.42, "LDA": 3.46, "HSE06": 5.2}, "last_filled_and_first_empty_levels'_shifts_from_the_polar_phase_eV": {"HSE06": [0.12, -0.3]}}, "tetragonal (P4₂/nmc)": {"search": "PET-MAD relaxed 75 starts, of which 75 kept this phase, and r²SCAN+rVV10 refined 4.", "r²SCAN+rVV10": {"a_b_c_A": [5.197, 5.051, 5.047], "volume_per_cation_site_A3": 33.12, "by_element": {"Ge": {"coordination": 4.0, "bond_A": 1.793, "bader_charge_e": 2.5}, "Hf": {"coordination": 6.4, "bond_A": 2.125, "bader_charge_e": 2.74}, "Zr": {"coordination": 6.7, "bond_A": 2.144, "bader_charge_e": 2.7}, "O": {"coordination": 3.0, "bond_A": 2.094, "bader_charge_e": -1.36}}, "rms_shift_from_the_pure_phase_A": 0.23, "share_of_Hf_and_Zr_with_eight_bonds_of_those_that_vacancies_allow": 0.7}, "r²SCAN": {"a_b_c_A": [5.221, 5.063, 5.058]}, "PBEsol": {"a_b_c_A": [5.187, 5.049, 5.044]}, "LDA": {"a_b_c_A": [5.109, 4.999, 5.008]}, "gap_eV": {"r²SCAN+rVV10": 4.82, "r²SCAN": 4.83, "PBEsol": 4.19, "LDA": 4.27, "HSE06": 6.0}, "last_filled_and_first_empty_levels'_shifts_from_the_polar_phase_eV": {"HSE06": [-0.07, 0.32]}}, "non-polar orthorhombic (Pbcn)": {"search": "PET-MAD relaxed 51 starts, of which 51 kept this phase, and r²SCAN+rVV10 refined 2.", "r²SCAN+rVV10": {"a_b_c_A": [5.641, 4.908, 5.161], "volume_per_cation_site_A3": 35.72, "by_element": {"Ge": {"coordination": 5.9, "bond_A": 1.917, "bader_charge_e": 2.56}, "Hf": {"coordination": 5.8, "bond_A": 2.079, "bader_charge_e": 2.74}, "Zr": {"coordination": 5.8, "bond_A": 2.097, "bader_charge_e": 2.7}, "O": {"coordination": 2.9, "bond_A": 2.067, "bader_charge_e": -1.36}}}, "r²SCAN": {"a_b_c_A": [5.69, 4.9, 5.187]}, "PBEsol": {"a_b_c_A": [5.653, 4.904, 5.162]}, "gap_eV": {"r²SCAN+rVV10": 4.73, "r²SCAN": 4.63, "PBEsol": 4.06, "HSE06": 5.88}, "last_filled_and_first_empty_levels'_shifts_from_the_polar_phase_eV": {"HSE06": [-0.34, -0.07]}}}, "r²SCAN+rVV10_structure_of_the_polar_phase": {"cell_A": [[10.54, 0.0, 0.0], [0.0, 10.014, 0.0], [0.0, 0.0, 10.081]], "fractional_positions": {"Ge": "0.0308 0.9951 0.0086; 0.2196 0.4973 0.2660", "Hf": "0.0166 0.0097 0.4988; 0.9788 0.2382 0.7516; 0.0089 0.5043 0.5029; 0.9864 0.7442 0.2557; 0.2300 0.0059 0.7560; 0.2691 0.2539 0.0095; 0.2649 0.2403 0.5025; 0.2307 0.5094 0.7454; 0.2616 0.7364 0.4924; 0.5112 0.0100 0.0003; 0.4884 0.2509 0.2541; 0.4797 0.2450 0.7498; 0.5224 0.5131 0.9939; 0.5162 0.5064 0.4986; 0.4878 0.7411 0.2470; 0.4795 0.7418 0.7434; 0.7343 0.0072 0.2449; 0.7275 0.0101 0.7476; 0.7638 0.2429 0.9954; 0.7672 0.2400 0.4958; 0.7357 0.5128 0.7479; 0.7697 0.7510 0.0004; 0.7633 0.7440 0.5002", "Zr": "0.9875 0.2342 0.2412; 0.0203 0.5073 0.0027; 0.9848 0.7471 0.7509; 0.2395 0.0091 0.2490; 0.2711 0.7368 0.0013; 0.5127 0.0080 0.4980; 0.7399 0.5066 0.2481", "O": "0.1419 0.1408 0.1234; 0.1167 0.1445 0.3769; 0.1347 0.1458 0.6308; 0.0862 0.1198 0.8805; 0.0750 0.4062 0.1843; 0.1830 0.4094 0.4264; 0.0656 0.4079 0.6760; 0.1808 0.4032 0.9189; 0.1610 0.6240 0.1355; 0.1095 0.6354 0.3757; 0.1317 0.6454 0.6245; 0.1155 0.6455 0.8797; 0.0696 0.9047 0.1672; 0.1771 0.9027 0.4189; 0.0667 0.9102 0.6732; 0.1804 0.9082 0.9349; 0.3918 0.1213 0.1286; 0.3649 0.1067 0.3771; 0.3823 0.1059 0.6281; 0.3503 0.1167 0.8790; 0.3164 0.3635 0.1863; 0.4328 0.3383 0.4330; 0.3163 0.3445 0.6759; 0.4333 0.3458 0.9304; 0.4100 0.6273 0.1062; 0.3503 0.5992 0.3527; 0.3812 0.6064 0.6127; 0.3657 0.6048 0.8650; 0.3242 0.8491 0.1731; 0.4288 0.8352 0.4268; 0.3114 0.8406 0.6735; 0.4283 0.8499 0.9149; 0.6410 0.1440 0.1230; 0.6159 0.1441 0.3717; 0.6321 0.1477 0.6227; 0.6000 0.1423 0.8742; 0.5720 0.4100 0.1729; 0.6799 0.4059 0.4244; 0.5659 0.4131 0.6791; 0.6866 0.4112 0.9221; 0.6500 0.6431 0.1226; 0.6117 0.6414 0.3730; 0.6330 0.6445 0.6215; 0.6156 0.6512 0.8710; 0.5688 0.9087 0.1741; 0.6805 0.9089 0.4237; 0.5645 0.9081 0.6735; 0.6809 0.9140 0.9292; 0.9002 0.0965 0.1010; 0.8668 0.1041 0.3640; 0.8835 0.1061 0.6158; 0.8397 0.1300 0.8541; 0.8235 0.3374 0.1734; 0.9311 0.3401 0.4219; 0.8183 0.3477 0.6684; 0.9340 0.3462 0.9270; 0.8984 0.6112 0.1279; 0.8618 0.6084 0.3777; 0.8834 0.6097 0.6261; 0.8650 0.6164 0.8771; 0.8197 0.8402 0.1823; 0.9314 0.8422 0.4296; 0.8149 0.8430 0.6787; 0.9354 0.8631 0.9307"}}, "notes_on_the_results": {"doubts": ["In LDA, the Pbcn phase relaxed to a structure nearer to the tetragonal phase. It ended 0.18 Å rms from the pure tetragonal phase, with 0 atoms over 0.7 Å from its sites, and 8% of the way to the antipolar phase."]}, "run_times": ["one phase's search with PET-MAD, and its r²SCAN+rVV10 relaxations in our DFT code, 20 runs (96 atoms): 135 to 553 s each on 8 vCPUs (AMD EPYC, AMD EPYC 9755, Intel Xeon).", "tighter r²SCAN+rVV10 relaxations of the phases in our DFT code, 15 runs (96 atoms): 68 to 121 s each on 8 vCPUs (AMD EPYC 9755, Intel Xeon 6975P-C).", "r²SCAN+rVV10 single points in our DFT code, with a search for lower electronic states and Bader charges (96 atoms): 1,851 s on 8 vCPUs (AMD EPYC 9755).", "the phases, bands and saddle relaxed again in r²SCAN, in our DFT code, with steps from PET-MAD (96 atoms): 2,159 s on 8 vCPUs (AMD EPYC 9755).", "tighter r²SCAN relaxations of the phases in our DFT code (96 atoms): 311 s on 8 vCPUs (AMD EPYC 9755).", "r²SCAN single points in our DFT code, with a search for lower electronic states (96 atoms): 915 s on 8 vCPUs (AMD EPYC 9755).", "the phases, bands and saddle relaxed again in PBEsol, in our DFT code, with steps from PET-MAD (96 atoms): 1,426 s on 8 vCPUs (AMD EPYC 9755).", "tighter PBEsol relaxations of the phases in our DFT code (96 atoms): 238 s on 8 vCPUs (AMD EPYC 9755).", "PBEsol single points in our DFT code, with a search for lower electronic states (96 atoms): 242 s on 8 vCPUs (AMD EPYC 9755).", "the phases, bands and saddle relaxed again in LDA, in our DFT code, with steps from PET-MAD (96 atoms): 1,819 s on 8 vCPUs (AMD EPYC 9755).", "tighter LDA relaxations of the phases in our DFT code (96 atoms): 194 s on 8 vCPUs (AMD EPYC 9755).", "LDA single points in our DFT code, with a search for lower electronic states (96 atoms): 229 s on 8 vCPUs (AMD EPYC 9755).", "HSE06 single points in our DFT code, with a search for lower electronic states, 2 runs (96 atoms): 80 to 111 s each on one H100.", "r²SCAN+rVV10 single points in our DFT code, with a search for lower electronic states, 3 runs (96 atoms): 264 to 416 s each on 8 vCPUs (AMD EPYC 9755)."]}